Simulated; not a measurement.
{"formula": "Sc3Al3C", "space_group": "Fd-3m", "property": "electric field gradients and quadrupole couplings", "method": {"name": "r²SCAN", "program": "dft", "known_error": "In our tests on 74 crystals, 83 quadrupole couplings of various elements lay typically 10% from the measured ones, and within 25% four times in five, though small ones can be far off."}, "notes": ["The gradients are for atoms at rest. Vzz is the tensor's principal value of largest size. A coupling is the size of eQVzz/h, for the isotope's tabulated quadrupole moment Q (Stone, IAEA, INDC(NDS)-0833, 2021). A site's number counts its element's sites in the structure's order."], "caution": "Some of these results are doubtful; see the notes after them.", "values": {"sites": {"Sc": {"Vzz_1e21_V_per_m2": -6.02, "asymmetry": 0.11, "isotope": "45Sc", "quadrupole_coupling_size_MHz": 32.0, "highest_NQR_line_MHz": 6.85}, "Al1": {"Vzz_1e21_V_per_m2": 1.05, "asymmetry": 0.0, "Vzz_axis": "along ⟨111⟩", "isotope": "27Al", "quadrupole_coupling_size_MHz": 3.73, "highest_NQR_line_MHz": 1.12}, "Al2": {"Vzz_1e21_V_per_m2": 0.36, "asymmetry": 0.0, "Vzz_axis": "along ⟨111⟩", "isotope": "27Al", "quadrupole_coupling_size_MHz": 1.28, "highest_NQR_line_MHz": 0.383}, "C": {"Vzz_1e21_V_per_m2": 0.19, "asymmetry": 0.0}}}, "structure": {"origin_choice": 2, "cell": {"a": 12.36}, "sites": [["Sc", "48f", 0.4325, 0.125, 0.125], ["Al", "16c", 0, 0, 0], ["Al", "32e", 0.2066, 0.2066, 0.2066], ["C", "16d", 0.5, 0.5, 0.5]], "relaxed_in": "r²SCAN", "starting_structure": "a calculated one from the Alexandria database"}, "ground_state": {"method": "r²SCAN", "program": "dft", "energy_above_hull_meV_per_atom": 68, "magnetic_order": "none"}, "notes_on_the_results": {"notes": ["At Al2, a coarser mesh of k-points changes the gradient by 6%.", "By Löwdin's projections, Al1's p orbital along the axis of Vzz holds 0.71 electrons, and the two across it 0.89 each on average; Al2's p orbital along the axis of Vzz holds 0.82 electrons, and the two across it 0.81 each on average. These counts move charge from anions to cations, so they compare only between sites with like neighbours, and to about 0.03 electron. In our tests an imbalance of under 0.2 electron followed the gradient poorly.", "At Sc and C, a coarser mesh of k-points may change the gradient by up to a quarter, or by 0.04 × 10²¹ V/m² where it is small."]}, "run_times": {"this_property": ["r²SCAN single point with electric field gradients (28 atoms, 6×6×6 k-mesh): 3 s on 16 vCPUs (AMD EPYC).", "r²SCAN single point with electric field gradients (28 atoms, 5×5×5 k-mesh): 29 s on 4 vCPUs (Intel Xeon).", "r²SCAN single point (28 atoms, 6×6×6 k-mesh): 12 s on 16 vCPUs (Intel Xeon).", "Together these used 5.9 vCPU-minutes."]}}